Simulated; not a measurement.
{"material": "amorphous SiO₂/largely crystalline HfO₂ with an oxide layer of 50% Ga and 50% Tc", "family": "dipole layers between amorphous silica and largely crystalline hafnia", "design": {"dopant": "Ga", "codopant": "Tc", "share": 50}, "added_cations_1e14_per_cm2": {"Ga": 3.63, "Tc": 3.63}, "method": "Learned potentials made this structure. NEP89 quenched the two films, and PET-MAD relaxed them, and then, with every mass set to 25 u, melted the middle of the stack at 5000 K, held it at 3200 K for 4.5 ps, cooled it to 1400 K in 9 ps and then to 100 K, and relaxed it. r²SCAN at 500 eV (PAW, Γ point, dipole correction) then relaxed it for up to 12 steps, towards 0.12 eV/Å. Atoms tagged 0 stayed where the potentials put them, and those tagged 2 moved as one body. The undoped stacks' and crystalline oxides' values were calculated beforehand in the DFT code, with the same PAW files. A threshold shift is the vacuum step of a blank, which is the same stack with a layer of HfO₂, less this stack's. In trials with Tc alone, no chain of bonds joined the silica to the hafnia in 8 of 11 cells. The shift of such a cell is that of two separate faces with the oxide between them, and not of a bonded gate stack.", "check_against_measurements": "This method missed its check: for six elements, differences between mean shifts were 0.32 V off, where 0.25 was allowed and predicting no change gives 0.44. That supports a large change's direction, and not its size. The other quantities are unchecked. No measured shift was compared for Ga. No measured shift was compared for Tc.", "limits": "There is no silicon channel, gate metal or fixed charge, and the layer was put at the interface by hand. The potentials have no explicit long-range electrostatics. PET-MAD's energies favour large dipoles more than r²SCAN's do, so it probably exaggerates differences between layers. The slab's free faces can set its gap. The melt's height is fixed by an assumed volume for each oxide, which the added thickness mostly repeats.", "note": "This is one small glass. Its step scatters from glass to glass by 0.6 to 1.2 V, depending on the layer, so only the mean of many is a prediction. A state's shares are as the DFT code divides it among the atoms, and another division would give other shares.", "zero_of_the_shifts": "The blank only adds HfO₂ to HfO₂, which should shift nothing, yet its vacuum step lies 0.26 ± 0.05 V from that of the stack with no layer, for an unknown cause. So the zero of these shifts is unsure by about that much, and those from the blank were mostly more negative than the measured ones. This layer's mean shift is negative from the blank and positive from the stack with no layer, so the calculation doesn't show which way it moves a threshold.", "threshold_shift_of_all_cells_V": {"mean": -0.066, "standard_error": 0.079, "cells": 108, "mean_from_the_stack_with_no_layer": 0.228}, "r2SCAN": {"vacuum_step_hafnia_less_silica_eV": -2.994, "slab_gap_eV": 0.501, "highest_filled_state_shares": {"O": 0.96, "Si": 0.04, "Hf": 0.0, "Ga": 0.0, "Tc": 0.0}, "lowest_empty_state_shares": {"O": 0.5, "Si": 0.0, "Hf": 0.02, "Ga": 0.01, "Tc": 0.47}, "threshold_shift_V": 1.298, "largest_force_left_eV_per_angstrom": 0.291, "dopants": {"Ga": {"effective_coordination_number": 3.98, "oxygen_bond_angstrom": 1.855, "share_of_its_oxygens_on_Si": 0.25, "share_of_its_oxygens_on_Hf": 0.56}, "Tc": {"effective_coordination_number": 3.89, "oxygen_bond_angstrom": 1.72, "share_of_its_oxygens_on_Si": 0.0, "share_of_its_oxygens_on_Hf": 0.44}}, "Si_O_Si_bridges": 44, "oxygens_on_one_Si": 8, "O_O_bonds": 0}, "structure_from_the_learned_potentials": {"cell_angstrom": [10.5, 10.5, 31.0], "elements": "O O O O O Si Si O O O O O O O Si O O Si O O O Si Si Si Si O O Si O O O Si O Si O O O O O O O Si O O O Si O Si O O Si Si O O Si O Si O O Si Si O O O Si O Si O O Si O Si O O O O Hf Hf O Hf Hf O O O O O O O O Hf O O Hf Hf O Hf O Hf Hf O O O Hf O Hf Hf O Hf O Hf O O O O Hf O Hf Hf O Hf O Hf O Hf O O O O O O O O O O O O O O O Hf Hf Hf O O O O O O Ga O Ga O O Tc O Tc Tc O O O Tc Ga O Ga O O O O O O O O", "tags": "0001000011000001111000010111010011111001001001101011111011010011100111102112122122111112222121222111112112221121221212221112111222121122212121121111111111111111111111111111", "positions_angstrom": [[8.595, 2.858, 5.468], [7.49, 2.323, 7.779], [4.572, 2.184, 8.063], [4.511, 4.145, 12.287], [8.938, 7.068, 8.72], [7.246, 3.088, 6.37], [4.482, 1.883, 6.474], [7.182, 4.684, 6.652], [8.342, 2.666, 11.832], [4.668, 0.216, 9.82], [0.291, 10.341, 8.133], [3.583, 8.041, 6.016], [9.866, 8.601, 6.427], [5.073, 6.066, 6.581], [10.054, 2.414, 6.071], [5.828, 0.881, 15.712], [9.306, 1.517, 15.778], [4.801, 1.792, 9.643], [2.089, 3.188, 12.481], [5.875, 2.416, 5.79], [7.478, 7.368, 6.618], [3.532, 6.531, 6.621], [8.811, 2.454, 8.701], [5.579, 5.348, 12.26], [6.568, 6.095, 7.155], [8.479, 3.775, 9.517], [2.946, 9.03, 10.853], [5.785, 2.067, 14.588], [2.935, 6.519, 8.141], [2.872, 4.947, 10.489], [10.207, 0.818, 5.733], [3.209, 9.513, 6.604], [8.52, 8.271, 16.957], [10.275, 8.713, 11.772], [1.024, 9.134, 12.69], [7.61, 0.348, 17.844], [8.986, 1.158, 9.578], [2.65, 5.409, 5.807], [6.499, 6.269, 8.776], [6.193, 2.142, 10.426], [4.184, 0.282, 6.229], [2.167, 3.931, 6.348], [0.743, 5.733, 9.188], [8.343, 9.506, 8.246], [10.048, 2.59, 7.681], [6.038, 7.202, 10.027], [3.009, 0.26, 12.904], [9.527, 10.202, 9.143], [6.971, 4.774, 11.712], [0.786, 3.398, 5.644], [3.219, 3.683, 11.45], [2.632, 9.255, 12.441], [10.051, 9.722, 10.548], [5.077, 8.27, 9.348], [9.973, 6.374, 9.911], [2.064, 4.099, 7.982], [3.913, 9.329, 9.606], [3.386, 8.163, 13.329], [1.741, 9.798, 6.009], [8.293, 4.133, 11.083], [8.673, 8.107, 7.451], [3.147, 9.31, 8.206], [0.141, 7.388, 10.97], [5.136, 6.413, 11.106], [7.415, 9.026, 12.119], [3.262, 2.797, 5.943], [2.335, 5.307, 9.053], [7.199, 7.988, 10.855], [7.444, 0.048, 11.537], [7.073, 1.611, 11.724], [6.323, 8.901, 13.279], [0.245, 10.005, 6.543], [3.907, 2.729, 25.465], [9.75, 1.167, 19.614], [0.273, 7.65, 19.803], [1.465, 2.729, 25.525], [2.193, 0.708, 17.393], [2.615, 4.478, 25.1], [9.115, 7.978, 23.511], [3.577, 0.694, 21.217], [0.026, 6.227, 24.001], [9.156, 9.733, 25.461], [1.865, 9.023, 16.22], [10.073, 9.85, 21.861], [2.101, 6.488, 15.307], [7.55, 1.236, 20.962], [4.903, 1.044, 19.76], [9.155, 2.732, 25.464], [6.714, 2.73, 25.518], [2.614, 0.978, 25.099], [6.395, 0.98, 23.7], [7.488, 4.156, 20.572], [7.861, 4.48, 25.092], [1.348, 6.111, 19.374], [1.465, 9.726, 25.524], [0.028, 2.73, 23.995], [9.117, 0.986, 23.507], [2.539, 1.844, 13.893], [6.306, 6.058, 20.19], [0.004, 4.583, 19.85], [1.635, 1.356, 15.581], [3.798, 10.102, 17.539], [2.614, 7.977, 25.101], [7.58, 6.155, 18.496], [3.647, 4.416, 21.384], [5.276, 6.23, 23.991], [6.39, 4.48, 23.701], [7.861, 7.979, 25.093], [5.638, 6.07, 13.685], [1.055, 2.71, 19.951], [3.867, 0.98, 23.513], [4.215, 2.488, 14.529], [6.714, 6.231, 25.517], [3.908, 9.732, 25.471], [9.539, 7.959, 21.304], [3.866, 7.984, 23.514], [3.99, 8.057, 21.336], [7.864, 0.98, 25.091], [1.143, 0.979, 23.709], [0.03, 9.728, 23.994], [5.102, 6.066, 21.889], [6.292, 2.515, 20.281], [2.643, 6.903, 17.94], [5.277, 2.73, 23.992], [10.159, 2.71, 21.702], [10.281, 6.142, 17.442], [2.464, 4.16, 19.19], [1.141, 4.481, 23.714], [1.467, 6.228, 25.532], [3.91, 6.23, 25.468], [2.673, 9.459, 20.96], [6.715, 9.731, 25.519], [8.023, 6.587, 21.155], [4.986, 9.756, 21.918], [9.112, 4.486, 23.509], [3.863, 4.484, 23.511], [9.156, 6.229, 25.472], [5.123, 4.932, 17.132], [1.143, 7.974, 23.712], [9.192, 4.679, 21.398], [5.276, 9.731, 23.995], [5.309, 0.865, 17.6], [3.702, 2.175, 17.456], [6.392, 7.981, 23.702], [3.583, 2.483, 10.435], [10.427, 6.225, 21.954], [6.268, 2.662, 18.18], [5.052, 2.796, 21.872], [6.603, 3.932, 16.751], [0.095, 3.872, 15.251], [9.19, 0.99, 21.616], [8.579, 3.748, 17.19], [10.436, 10.095, 17.652], [8.624, 6.596, 17.159], [6.228, 1.655, 13.096], [9.936, 2.902, 16.453], [9.056, 10.357, 18.626], [8.922, 8.685, 12.659], [7.939, 5.859, 15.799], [6.734, 3.266, 15.1], [2.819, 7.607, 16.305], [5.061, 7.761, 13.847], [0.607, 2.527, 17.777], [4.054, 3.892, 18.149], [9.321, 5.382, 11.05], [2.67, 6.238, 20.904], [4.465, 7.838, 15.771], [2.053, 1.073, 19.431], [4.973, 4.398, 19.834], [8.572, 9.092, 19.714], [5.247, 7.658, 19.845], [2.473, 2.708, 21.414]]}, "structure_after_r2SCAN": {"cell_angstrom": [10.5, 10.5, 31.0], "elements": "O O O O O Si Si O O O O O O O Si O O Si O O O Si Si Si Si O O Si O O O Si O Si O O O O O O O Si O O O Si O Si O O Si Si O O Si O Si O O Si Si O O O Si O Si O O Si O Si O O O O Hf Hf O Hf Hf O O O O O O O O Hf O O Hf Hf O Hf O Hf Hf O O O Hf O Hf Hf O Hf O Hf O O O O Hf O Hf Hf O Hf O Hf O Hf O O O O O O O O O O O O O O O Hf Hf Hf O O O O O O Ga O Ga O O Tc O Tc Tc O O O Tc Ga O Ga O O O O O O O O", "tags": "0001000011000001111000010111010011111001001001101011111011010011100111102112122122111112222121222111112112221121221212221112111222121122212121121111111111111111111111111111", "positions_angstrom": [[8.595, 2.858, 5.468], [7.49, 2.323, 7.779], [4.572, 2.184, 8.063], [4.483, 4.291, 12.38], [8.938, 7.068, 8.72], [7.246, 3.088, 6.37], [4.482, 1.883, 6.474], [7.182, 4.684, 6.652], [8.399, 2.693, 11.812], [4.57, 0.262, 9.891], [0.291, 10.341, 8.133], [3.583, 8.041, 6.016], [9.866, 8.601, 6.427], [5.073, 6.066, 6.581], [10.054, 2.414, 6.071], [5.97, 1.046, 15.682], [9.284, 2.121, 15.381], [4.833, 1.81, 9.629], [2.112, 3.23, 12.412], [5.875, 2.416, 5.79], [7.478, 7.368, 6.618], [3.532, 6.531, 6.621], [8.811, 2.454, 8.701], [5.625, 5.416, 12.252], [6.568, 6.095, 7.155], [8.51, 3.795, 9.501], [3.015, 8.908, 10.843], [5.818, 2.145, 14.47], [2.935, 6.519, 8.141], [2.921, 5.039, 10.49], [10.207, 0.818, 5.733], [3.209, 9.513, 6.604], [8.933, 8.784, 17.125], [10.321, 8.7, 11.747], [1.081, 9.071, 12.669], [8.141, 0.808, 17.499], [8.987, 1.161, 9.584], [2.65, 5.409, 5.807], [6.499, 6.269, 8.776], [6.269, 2.104, 10.357], [4.184, 0.282, 6.229], [2.167, 3.931, 6.348], [0.734, 5.688, 9.207], [8.343, 9.506, 8.246], [10.048, 2.59, 7.681], [6.086, 7.252, 10.001], [3.047, 0.201, 12.832], [9.527, 10.202, 9.143], [6.93, 4.719, 11.65], [0.786, 3.398, 5.644], [3.276, 3.79, 11.445], [2.684, 9.178, 12.41], [10.076, 9.737, 10.552], [5.172, 8.36, 9.319], [9.972, 6.374, 9.893], [2.064, 4.099, 7.982], [3.934, 9.333, 9.588], [3.445, 8.127, 13.361], [1.741, 9.798, 6.009], [8.301, 4.156, 11.054], [8.673, 8.107, 7.451], [3.147, 9.31, 8.206], [0.173, 7.39, 10.928], [5.185, 6.504, 11.121], [7.497, 9.05, 12.089], [3.262, 2.797, 5.943], [2.335, 5.307, 9.053], [7.266, 8.004, 10.842], [7.546, 0.065, 11.514], [7.152, 1.62, 11.656], [6.393, 8.99, 13.246], [0.245, 10.005, 6.543], [3.887, 3.083, 25.259], [9.893, 1.381, 19.502], [0.236, 8.05, 19.596], [1.445, 3.083, 25.32], [2.075, 1.164, 17.236], [2.594, 4.832, 24.894], [9.095, 8.332, 23.305], [3.549, 1.047, 21.023], [0.006, 6.581, 23.795], [9.135, 10.087, 25.255], [1.886, 8.78, 15.724], [10.075, 10.191, 21.676], [2.487, 6.166, 15.244], [7.571, 1.636, 20.769], [4.897, 1.341, 19.577], [9.135, 3.086, 25.258], [6.693, 3.084, 25.312], [2.593, 1.332, 24.893], [6.374, 1.334, 23.494], [7.464, 4.516, 20.289], [7.84, 4.834, 24.886], [1.334, 6.49, 19.221], [1.445, 10.08, 25.318], [0.008, 3.084, 23.789], [9.097, 1.34, 23.302], [2.561, 1.835, 13.721], [6.298, 6.396, 19.874], [-0.025, 4.957, 19.692], [1.529, 1.617, 15.402], [3.584, 10.469, 17.223], [2.594, 8.331, 24.895], [7.568, 6.566, 18.102], [3.656, 4.783, 21.199], [5.256, 6.584, 23.785], [6.37, 4.834, 23.495], [7.841, 8.333, 24.887], [5.81, 6.147, 13.666], [1.024, 3.104, 19.806], [3.847, 1.334, 23.308], [4.22, 2.43, 14.437], [6.694, 6.585, 25.311], [3.887, 10.086, 25.265], [9.502, 8.317, 21.098], [3.845, 8.338, 23.308], [4.011, 8.407, 21.111], [7.844, 1.334, 24.885], [1.122, 1.333, 23.504], [0.009, 10.082, 23.788], [5.146, 6.416, 21.651], [6.288, 2.852, 20.064], [2.707, 7.134, 17.82], [5.256, 3.084, 23.786], [10.125, 3.069, 21.515], [10.412, 6.424, 17.361], [2.398, 4.533, 18.986], [1.12, 4.835, 23.508], [1.447, 6.582, 25.326], [3.89, 6.584, 25.262], [2.68, 9.801, 20.738], [6.695, 10.085, 25.313], [8.006, 6.932, 20.851], [4.98, 10.104, 21.711], [9.092, 4.84, 23.303], [3.843, 4.838, 23.305], [9.135, 6.583, 25.266], [5.161, 5.232, 16.984], [1.122, 8.328, 23.506], [9.137, 5.051, 21.187], [5.256, 10.085, 23.789], [5.133, 1.184, 17.444], [3.668, 2.584, 17.296], [6.372, 8.335, 23.496], [3.715, 2.606, 10.463], [10.39, 6.586, 21.748], [6.345, 2.856, 17.982], [5.042, 3.142, 21.667], [6.537, 4.116, 16.566], [0.217, 4.393, 15.125], [9.194, 1.333, 21.417], [8.515, 4.342, 16.826], [10.85, 10.402, 17.594], [8.843, 7.084, 16.998], [6.279, 1.681, 13.018], [9.903, 3.427, 16.203], [9.328, 10.576, 18.429], [8.984, 8.68, 12.661], [8.442, 6.752, 15.415], [6.65, 3.46, 14.923], [2.96, 7.541, 16.07], [5.173, 7.818, 13.795], [0.456, 2.927, 17.598], [3.962, 4.313, 17.958], [9.285, 5.433, 11.062], [2.674, 6.599, 20.748], [4.628, 7.965, 15.716], [2.079, 1.508, 19.313], [4.941, 4.715, 19.611], [8.517, 9.533, 19.58], [5.246, 8.007, 19.6], [2.436, 3.135, 21.266]]}, "run_times": ["melt and quench of 2 cells with the learned potential PET-MAD, 64 runs (172 atoms): 3,094 to 6,171 s each on 4 vCPUs (AMD EPYC, Intel Xeon).", "r²SCAN relaxation, 128 runs (172 atoms): 133 to 1,219 s each on 16 vCPUs (AMD EPYC, Intel Xeon).", "HSE06 single point, 4 runs (172 atoms): 680 to 1,584 s each on 16 vCPUs (AMD EPYC, Intel Xeon)."]}